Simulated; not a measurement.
{"formula": "MnPd12Pt3", "space_group": "P4/mmm", "property": "electric field gradients and quadrupole couplings", "method": {"name": "r²SCAN", "program": "dft", "known_error": "In our tests on 74 crystals, none a known magnet or with a U, 83 quadrupole couplings lay typically 10% from the measured ones, but small ones can be far off, and in four salts with nearly degenerate d orbitals Fe's Mössbauer splittings were mostly 1.6 to 3 times too large."}, "notes": ["Spin–orbit coupling is left out, which can move the gradients at and beside Pt. In our tests it moved some heavy elements' by next to nothing, and Bi's in Bi₂Se₃ by over half.", "The gradients are those of the magnetic state, whose order, uneven filling of the orbitals or slight distortion can give a site a gradient or an asymmetry that the structure's symmetry forbids.", "The remaining notes are on the crystal's structure and ground state.", "r²SCAN can give a metal moments that are too large, or that the real one lacks, and can choose the wrong order."], "caution": "Some of these results are doubtful; see the notes after them.", "structure": {"cell": {"a": 3.901, "c": 15.742}, "sites": [["Mn", "1a", 0, 0, 0], ["Pd", "1c", 0.5, 0.5, 0], ["Pd", "1d", 0.5, 0.5, 0.5], ["Pd", "2h", 0.5, 0.5, 0.2484], ["Pd", "4i", 0, 0.5, 0.1234], ["Pd", "4i", 0, 0.5, 0.3752], ["Pt", "1b", 0, 0, 0.5], ["Pt", "2g", 0, 0, 0.2515]], "relaxed_in": "r²SCAN", "starting_structure": "a calculated one from the Alexandria database"}, "values": {"sites": null}, "ground_state": {"method": "r²SCAN", "program": "dft", "energy_above_hull_meV_per_atom": 21, "magnetic_order": "ferromagnetic"}, "notes_on_the_results": {"notes": ["The gradients are for atoms at rest. Vzz is the tensor's principal value of largest size, in 10²¹ V/m², and η its asymmetry. A site's number counts its element's sites in the structure's order. None is given as a value, since a gradient at Pt didn't settle.", "The gradient at Pt1 didn't settle, since its Vzz of about +0.25 changes by 0.08 on a coarser mesh of k-points.", "At Pt2, Vzz = −1.89 along c and η = 0. A coarser mesh of k-points changes it by 7%.", "By Löwdin's projections, Pt2's d orbitals hold 9.00 electrons, and dxy + dx²−y² − (dxz + dyz)/2 − dz² is −0.03, with z along the axis of Vzz. These counts move charge from anions to cations, so they compare only between sites with like neighbours, and to about 0.03 electron. A positive imbalance makes Vzz more positive, but uneven p orbitals, which aren't counted, often outweigh it.", "Vzz at other sites: Mn −0.14, Pd1 −1.74, Pd2 −2.21, Pd3 −1.77, Pd4 +0.51 (with η = 0.90, so of unsure sign), Pd5 −1.74.", "At another element's site that isn't called unsure, a coarser mesh of k-points may change the gradient by up to a quarter, or by 0.04 × 10²¹ V/m² where it is small."]}, "run_times": {"this_property": ["r²SCAN single point with electric field gradients, 2 runs (16 atoms, spin-polarised, 800 eV cutoff): 1.8 min (768 k-points) and 2.5 min (392 k-points) on 16 vCPUs.", "r²SCAN single point (16 atoms, 1,152 k-points, spin-polarised): 3.2 min on 16 vCPUs (Intel Xeon).", "Together these used 2.0 vCPU-hours."]}}